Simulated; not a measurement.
{"formula": "K3SiH7", "space_group": "C2/m", "property": "Bader charges", "method": {"name": "r²SCAN, with Bader's analysis of the density", "program": "our DFT code", "known_error": "In our tests on over 100 crystals, our DFT code's and VASP's mean charges of an element differed by 0.01 e in the median, and by about 0.3 e at most, in perchlorates, where our DFT code's match a calculation with all the electrons."}, "notes": ["A Bader charge is not an oxidation state: in a salt it's usually smaller, and in an alloy it also counts how the atoms share the space.", "Our own script averages the atoms' charges, and gives any maximum of the density on a bond between two like atoms of a non-metal or metalloid to those atoms.", "The remaining notes are on the crystal's structure and ground state.", "The gap in r²SCAN is typically 20 to 30% too narrow, by our tests."], "structure": {"cell": {"a": 7.445, "b": 7.556, "c": 5.749, "beta": 92.15}, "sites": [["K", "2a", 0, 0, 0], ["K", "4f", 0.25, 0.25, 0.5], ["Si", "2b", 0, 0.5, 0], ["H", "2c", 0, 0, 0.5], ["H", "4i", 0.4005, 0, 0.2467], ["H", "8j", 0.1348, 0.3501, 0.095]], "relaxed_in": "r²SCAN", "starting_structure": "a calculated one from the Alexandria database"}, "values": {"mean_charges_e": {"K": 0.81, "Si": 2.8, "H": -0.75}, "mean_basin_volumes_Å3": {"K": 22.1, "Si": 4.8, "H": 12.9}}, "ground_state": {"method": "r²SCAN", "program": "our DFT code", "energy_above_hull_meV_per_atom": 57, "magnetic_order": "none"}, "run_times": {"this_property": ["Our DFT code, r²SCAN single point with Bader charges (11 atoms, 240 k-points): 15 s on 4 vCPUs (Intel Xeon)."]}}